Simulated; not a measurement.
{"title": "On bare wurtzite ZnO(10-10), ZrCl₄ converts the oxide: one Zn atom leaves with Cl ligands, and the rest of the reagent stays", "sort": "conversion", "process": "A model of a step in thermal atomic layer etching. Materials and reagents are varied systematically, so this pair needn't be a known or workable etch.", "surface": "bare wurtzite ZnO(10-10). The reacting atom is one of the top Zn atoms, chosen for its low coordination. It starts with 3 O as neighbours.", "notation": "Each energy is that of its equation's right side less the left, so it's negative where energy is released. What isn't in square brackets is a gas.", "series": [{"series": "On oxides, ZrCl₄ converts the oxide: a metal atom leaves with Cl ligands, and the rest of the reagent stays", "what_changes": "the surface", "here": "bare wurtzite ZnO(10-10)"}, {"series": "On bare wurtzite ZnO(10-10), a reagent converts the oxide: one Zn atom leaves with Cl ligands, and the rest of the reagent stays", "what_changes": "the reagent", "here": "ZrCl₄"}, {"series": "On bare wurtzite ZnO(10-10), MCl₄ converts the oxide: one Zn atom leaves with Cl ligands, and the rest of the reagent stays", "what_changes": "the central atom M", "here": "Zr"}], "method": {"slab": "The slab was cut from the bulk crystal, with 4 bilayers, of which the lowest 2 are held. Its back is bare and relaxed. For this record DFT relaxed all but the 64 held atoms of the slab's 128 (Zn₆₄O₆₄), in a periodic cell of 12.23 by 12.23 Å at 116° (1.34 nm²) that is 30 Å high.", "dft": "Plane-wave PAW DFT in our DFT code, with a cutoff of 570 eV (around which the plane waves fade out), the Γ point alone, Gaussian smearing of 0.02 eV and a dipole correction. Each gas is one molecule in a box, at the same cutoff. Structures were converged on r²SCAN+rVV10's own forces, to 0.03 eV/Å unless a doubt says otherwise, by our optimiser, in which a learned potential only chooses the next point. Each energy is then a single point with a search for lower electronic states, magnetic ones included. The values in HSE06-D3(BJ), rev-vdW-DF2, RPBE and ωB97M-V are such single points on r²SCAN+rVV10's structures, and not those methods' own minima or saddles. RPBE has no dispersion term, so can put a state that dispersion binds, as it does a large adsorbed molecule, far too high.", "search": "Each changed surface was searched with the potential PET-MAD-S 1.6, learned from r²SCAN without spin, with D3(BJ) added, in 432 relaxations from random starts, short hot dynamics, ligands placed anew and hops of anions. Only forms in which every ligand is whole and bonded to some metal atom or the new centre, and no other metal atom has moved by over 1.6 Å, were counted. Those counts include a deeper search, from new starts and with more moves of anions, for the surface with 1 Zr in place of its Zn atom, and 2 Cl adsorbed. Molecules' shapes and spins were searched with the learned potential OrbMol-v2. DFT relaxed the lowest one or few of each, and its own lowest is given. A lower form may exist."}, "known_errors": ["This sort of step hasn't been checked against measurements on surfaces.", "A search with twice the effort and another seed led DFT to a form of one of the changed surfaces over 0.1 eV lower in 11 of 46 repeated cases (by up to 1.33 eV). Those repeats were made without any deeper search. On halides, slabs with 1.5 to 2.1 times the atoms changed 12 cases' energies by 0.076 eV on average (2.1% of their mean size), and by at most 0.22. VASP, on the same structures and where it found the same total moments, changed 26 cases' energies by 0.035 eV on average (1.3% of their mean size), and by at most 0.18. A finer k-mesh changed 24 cases' energies by 0.007 eV on average (0.2% of their mean size), and by at most 0.08.", "With two or more ligands on the atom, one search alone can miss a far lower form. ", "Molecules and crystals passed our check of the changes between like cases, against measured or tabulated enthalpies, which include the vibrations that these energies lack. r²SCAN+rVV10's mean errors, with their shares of the enthalpies' mean size, were 0.17 eV (5%) for 19 sublimations of halides, 0.10 eV (9%) for 13 gaseous dimers and adducts, 0.31 eV (33%) for 9 gas reactions that each exchange two to four F for Cl (half of it from InF₃ alone) and 0.33 eV (35%) for 4 reactions that form gaseous acetylacetonates. In the first two groups its values mostly lie above the enthalpies. On r²SCAN+rVV10's structures the four shares were 4, 8, 50 and 52% in HSE06-D3(BJ); 11, 10, 39 and 46% in rev-vdW-DF2; 43, 42, 41 and 53% in RPBE; 4, 5, 35 and 24% in ωB97M-V.", "Energies are electronic ones, extrapolated to no smearing, with no zero-point, thermal or entropy terms and no spin–orbit coupling. They hold for this slab and coverage, and the slab's size wasn't varied for this case.", "These are differences between minima. No barrier was calculated, nor any decomposition of the ligands, and each gas is the one written molecule, though some would condense or form larger ones.", "A conversion counts from the free reagent and the bare surface, so it includes the binding of all that stays. The merely adsorbed reagent may lie far lower, so a negative value doesn't show that the oxide is etched."], "values": [{"quantity": "energy of the conversion", "definition": "[the starting surface] + ZrCl₄ → [the surface with 1 Zr in place of its Zn atom, and 2 Cl adsorbed] + ZnCl₂", "eV": {"r²SCAN+rVV10": -2.75, "HSE06-D3(BJ)": -3.01, "rev-vdW-DF2": -2.6, "RPBE": -2.15, "ωB97M-V": -3.14}, "agreement": "The 4 methods with dispersion agree on the sign, and span 0.54 eV, or 20% of r²SCAN+rVV10's value. RPBE, without dispersion, has the same sign as r²SCAN+rVV10."}], "states": {"about": "All of these are r²SCAN+rVV10's, unless a key names another method. An atom's number is its place in the cell, and a bonded neighbour is any atom within about 1.3 times the sum of the covalent radii. A slab's gap and edges are those of the whole thin slab at its k-points, surface states and underside included, so they aren't the material's own. Where a molecule has no bound empty level, its LUMO is a state of its box. The dipole is the whole cell's, and is positive where its positive end is on top. Numbers differ from state to state. Positions are those of the reacting atom, its ligands and their bonded neighbours, or of the atoms around a vacancy, with the vacuum along +z.", "each": [{"state": "the starting surface", "formula": "Zn₆₄O₆₄", "bonded_neighbours_Å": {"Zn115": "O123 1.84, O107 1.91, O110 1.91"}, "bonds_that_tie_it_to_the_surface_Å": {"Zn115": [1.84, 1.91, 1.91]}, "bader_charges_e": {"Zn115": 1.25}, "gap_eV": {"r²SCAN+rVV10": 1.26, "HSE06-D3(BJ)": 2.55}, "band_edges_from_the_vacuum_eV": {"r²SCAN+rVV10": {"highest_filled": -5.91, "lowest_empty": -4.65}, "HSE06-D3(BJ)": {"highest_filled": -6.72, "lowest_empty": -4.17}}, "dipole_e_Å": -0.02, "positions_Å": "O107 -3.77 9.94 14.35; O110 -5.47 7.20 14.35; Zn115 -3.92 8.13 14.97; O123 -2.39 7.18 15.32"}, {"state": "ZrCl₄", "formula": "ZrCl₄", "bonded_neighbours_Å": {"Zr1": "Cl5 2.32, Cl2 2.32, Cl4 2.32, Cl3 2.32"}, "bader_charges_e": {"Zr1": 2.35, "Cl5": -0.59}}, {"state": "the surface with 1 Zr in place of its Zn atom, and 2 Cl adsorbed", "formula": "Zn₆₃ZrO₆₄Cl₂", "bonded_neighbours_Å": {"Zr128": "O122 1.94, O107 2.04, O110 2.04, O127 2.50, Cl129 2.62, Cl130 2.62"}, "bonds_that_tie_it_to_the_surface_Å": {"Zr128": [1.94, 2.04, 2.04, 2.5]}, "ligands'_bonds_to_metal_atoms_Å": ["Cl: Cl129–Zn115 2.35, Cl129–Zr128 2.62", "Cl: Cl130–Zn117 2.35, Cl130–Zr128 2.62"], "bader_charges_e": {"Zr128": 2.58, "Cl129": -0.67, "Cl130": -0.67, "sum over the ligands": -1.33}, "gap_eV": {"r²SCAN+rVV10": 1.33, "HSE06-D3(BJ)": 2.62}, "band_edges_from_the_vacuum_eV": {"r²SCAN+rVV10": {"highest_filled": -6.32, "lowest_empty": -5.0}, "HSE06-D3(BJ)": {"highest_filled": -7.18, "lowest_empty": -4.55}}, "dipole_e_Å": -0.31, "positions_Å": "O107 -3.78 9.94 14.26; O110 -5.48 7.20 14.26; Zn115 -2.29 10.88 15.38; Zn117 -5.66 5.44 15.38; O122 -2.77 7.41 15.15; O127 -6.51 9.73 15.23; Zr128 -4.40 8.42 15.48; Cl129 -3.51 10.14 17.25; Cl130 -5.55 6.87 17.25"}, {"state": "ZnCl₂", "formula": "ZnCl₂", "bonded_neighbours_Å": {"Zn1": "Cl3 2.05, Cl2 2.05"}, "bader_charges_e": {"Zn1": 1.09, "Cl2": -0.55, "Cl3": -0.55}, "homo_lumo_gap_eV": {"r²SCAN+rVV10": 5.9, "HSE06-D3(BJ)": 6.79}, "positions_Å": "Zn1 8.00 8.00 8.00; Cl2 9.57 6.68 8.10; Cl3 6.44 9.32 7.91"}]}, "run_times": ["r²SCAN+rVV10 relaxation in our DFT code, with the learned potential PET-MAD choosing the steps, 2 runs (128 to 130 atoms): 30 to 99 s each on 16 vCPUs (AMD EPYC, Intel Xeon).", "r²SCAN+rVV10 single point in our DFT code, with a search for lower electronic states, 2 runs (128 to 130 atoms): 71 to 186 s each on 16 vCPUs (AMD EPYC).", "search for low forms with the learned potential PET-MAD and D3(BJ), 3 runs (129 to 130 atoms): 1,645 to 1,871 s each on 16 vCPUs (AMD EPYC, Intel Xeon).", "search for low forms with the learned potential PET-MAD and D3(BJ), 2 runs (128 to 129 atoms): 1,570 to 2,413 s each on 32 vCPUs (AMD EPYC).", "rev-vdW-DF2 single point in our DFT code, with a search for lower electronic states, 2 runs (128 to 130 atoms): 40 to 123 s each on 16 vCPUs (AMD EPYC, Intel Xeon).", "RPBE single point in our DFT code, with a search for lower electronic states, 2 runs (128 to 130 atoms): 31 to 58 s each on 16 vCPUs (AMD EPYC).", "HSE06-D3(BJ) single point in our DFT code, with a search for lower electronic states, 2 runs (128 to 130 atoms): 13 to 15 s each on one H200.", "ωB97M-V single point in our DFT code, with a search for lower electronic states (128 atoms): 30 s on one H100.", "search for a molecule's low forms with the learned potential OrbMol-v2, 2 runs (3 to 5 atoms): 11 to 17 s each on 8 vCPUs (AMD EPYC, Intel Xeon).", "r²SCAN+rVV10 relaxation of a molecule in our DFT code, with the learned potential OrbMol-v2 choosing the steps, 2 runs (3 to 5 atoms): 16 to 17 s each on 16 vCPUs (AMD EPYC).", "r²SCAN+rVV10 single point of a molecule in our DFT code, with a search for lower electronic states, 2 runs (3 to 5 atoms): 36 to 41 s each on 8 vCPUs (AMD EPYC).", "rev-vdW-DF2 single point of a molecule in our DFT code, with a search for lower electronic states, 2 runs (3 to 5 atoms): 20 to 23 s each on 8 vCPUs (AMD EPYC).", "RPBE single point of a molecule in our DFT code, with a search for lower electronic states, 2 runs (3 to 5 atoms): 10 s each on 8 vCPUs (AMD EPYC).", "HSE06-D3(BJ) single point of a molecule in our DFT code, with a search for lower electronic states (5 atoms): 12 s on one H200.", "ωB97M-V single point of a molecule in our DFT code, with a search for lower electronic states (5 atoms): 21 s on one H100.", "ωB97M-V single point in our DFT code, with a search for lower electronic states (130 atoms): 33 s on one H200.", "HSE06-D3(BJ) single point of a molecule in our DFT code, with a search for lower electronic states (3 atoms): 24 s on 8 vCPUs (AMD EPYC).", "ωB97M-V single point of a molecule in our DFT code, with a search for lower electronic states (3 atoms): 72 s on 8 vCPUs (AMD EPYC)."]}